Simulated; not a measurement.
{"formula": "C10H8CaCuO11", "space_group": "C2/c", "property": "electric field gradients and quadrupole couplings", "method": {"name": "r²SCAN+rVV10", "program": "dft", "known_error": "In our tests on 74 crystals, none a known magnet or with a U, 83 quadrupole couplings lay typically 10% from the measured ones, but small ones can be far off, and in four salts with nearly degenerate d orbitals Fe's Mössbauer splittings were mostly 1.6 to 3 times too large."}, "notes": ["The gradients are for atoms at rest. Vzz is the tensor's principal value of largest size. A coupling is the size of eQVzz/h, for the isotope's tabulated quadrupole moment Q (Stone, IAEA, INDC(NDS)-0833, 2021). A site's number counts its element's sites in the structure's order.", "The gradients are those of the magnetic state, whose order, uneven filling of the orbitals or slight distortion can give a site a gradient or an asymmetry that the structure's symmetry forbids. Where it makes a site's atoms differ, the largest is given. An NQR line leaves out the hyperfine field of that order, which would split it.", "Our tests had no ²H. Where water or a CH₃, NH₃ or NH₄ group turns, a measured coupling is an average, and can be far smaller.", "The remaining notes are on the crystal's structure and ground state.", "r²SCAN binds monovalent Cu in oxides too weakly against divalent Cu and the metal, by about 0.1 eV for each Cu atom in our test against measurement. So it makes Cu₂O unstable against CuO and Cu, though the real one is stable.", "Without a U, the gap in r²SCAN+rVV10 of a compound with moments on an open d shell can be several times too narrow.", "r²SCAN+rVV10 can choose the wrong magnetic order, or give one to a crystal that really has none."], "caution": "Some of these results are doubtful; see the notes after them.", "values": {"sites": {"Ca": {"Vzz_1e21_V_per_m2": -2.3, "asymmetry": 0.33, "isotope": "43Ca", "quadrupole_coupling_size_MHz": 2.27, "highest_NQR_line_MHz": 0.48}, "Cu": {"Vzz_1e21_V_per_m2": -15.5, "asymmetry": 0.37, "Vzz_axis": "along b", "isotope": "63Cu", "quadrupole_coupling_size_MHz": 82.2, "highest_NQR_line_MHz": 42.0}, "H1": {"Vzz_1e21_V_per_m2": 4.11, "asymmetry": 0.13, "isotope": "2H", "quadrupole_coupling_size_MHz": 0.284, "highest_NQR_line_MHz": 0.222}, "H2": {"Vzz_1e21_V_per_m2": 2.83, "asymmetry": 0.06, "isotope": "2H", "quadrupole_coupling_size_MHz": 0.195, "highest_NQR_line_MHz": 0.15}, "H3": {"Vzz_1e21_V_per_m2": 3.46, "asymmetry": 0.13, "isotope": "2H", "quadrupole_coupling_size_MHz": 0.239, "highest_NQR_line_MHz": 0.187}, "H4": {"Vzz_1e21_V_per_m2": 3.46, "asymmetry": 0.12, "isotope": "2H", "quadrupole_coupling_size_MHz": 0.239, "highest_NQR_line_MHz": 0.186}, "C1": {"Vzz_1e21_V_per_m2": 3.84, "asymmetry": 0.38}, "C2": {"Vzz_1e21_V_per_m2": 3.82, "asymmetry": 0.29}, "C3": {"Vzz_1e21_V_per_m2": 3.07, "asymmetry": 0.07}, "C4": {"Vzz_1e21_V_per_m2": 2.43, "asymmetry": 0.42}, "C5": {"Vzz_1e21_V_per_m2": 2.68, "asymmetry": 0.24}, "O1": {"Vzz_1e21_V_per_m2": -16.5, "asymmetry": 0.7, "isotope": "17O", "quadrupole_coupling_size_MHz": 10.2, "highest_NQR_line_MHz": 2.84}, "O2": {"Vzz_1e21_V_per_m2": 9.3, "asymmetry": 0.92, "isotope": "17O", "quadrupole_coupling_size_MHz": 5.75, "highest_NQR_line_MHz": 1.54}, "O3": {"Vzz_1e21_V_per_m2": -12.6, "asymmetry": 0.62, "isotope": "17O", "quadrupole_coupling_size_MHz": 7.83, "highest_NQR_line_MHz": 2.2}, "O4": {"Vzz_1e21_V_per_m2": -13.7, "asymmetry": 0.54, "isotope": "17O", "quadrupole_coupling_size_MHz": 8.47, "highest_NQR_line_MHz": 2.42}, "O5": {"Vzz_1e21_V_per_m2": -13.4, "asymmetry": 0.45, "isotope": "17O", "quadrupole_coupling_size_MHz": 8.32, "highest_NQR_line_MHz": 2.41}, "O6": {"Vzz_1e21_V_per_m2": -13.5, "asymmetry": 0.59, "isotope": "17O", "quadrupole_coupling_size_MHz": 8.35, "highest_NQR_line_MHz": 2.36}}}, "structure": {"cell": {"a": 13.542, "b": 14.019, "c": 8.889, "beta": 129.51}, "sites": [["Ca", "4e", 0, 0.1038, 0.25], ["Cu", "4e", 0, 0.3903, 0.25], ["H", "8f", -0.0098, 0.4117, 0.6523], ["H", "8f", 0.1004, 0.1348, 0.9723], ["H", "8f", 0.2142, 0.4471, 0.5589], ["H", "8f", 0.2171, 0.3377, 0.5701], ["C", "8f", 0.1393, 0.2885, 0.1828], ["C", "8f", 0.1551, 0.0888, 0.7398], ["C", "8f", 0.1664, 0.1851, 0.9853], ["C", "8f", 0.203, 0.2667, 0.0984], ["C", "8f", 0.2117, 0.1687, 0.8846], ["O", "4e", 0, 0.5485, 0.25], ["O", "8f", 0.0896, 0.3706, 0.1448], ["O", "8f", 0.1325, 0.2254, 0.2768], ["O", "8f", 0.1375, 0.0097, 0.7877], ["O", "8f", 0.124, 0.1083, 0.5776], ["O", "8f", 0.1582, 0.3919, 0.5214]], "relaxed_in": "r²SCAN+rVV10", "starting_structure": "a measured one from the Crystallography Open Database"}, "ground_state": {"method": "r²SCAN+rVV10", "program": "dft", "energy_above_hull_meV_per_atom": 133, "magnetic_order": "ferromagnetic", "kind_of_order_is_decided_in_this_method": false}, "notes_on_the_results": {"notes": ["By Löwdin's projections, Cu's d orbitals hold 9.26 electrons, and dxy + dx²−y² − (dxz + dyz)/2 − dz² is −0.65, with z along the axis of Vzz. These counts move charge from anions to cations, so they compare only between sites with like neighbours, and to about 0.03 electron. A positive imbalance makes Vzz more positive, but uneven p orbitals, which aren't counted, often outweigh it.", "Where the asymmetry is near 1, Vzz's sign and axis say little.", "The remaining notes are on the crystal's structure and ground state.", "The crystal's relaxation moved far from the starting structure.", "Its cell's b ends 6% longer than in the measured structure from which it began, which is beyond the usual error.", "The magnetic order is undecided, since the lowest states are too close to rank with confidence.", "The gap depends on the order: in r²SCAN+rVV10 and on the same k-points, another state, with opposed spins and no net moment, has a gap that is 0.07 eV wider."]}, "run_times": {"this_property": ["r²SCAN+rVV10 single point with electric field gradients (62 atoms, 75 k-points, spin-polarised): 92 s on 16 vCPUs (AMD EPYC).", "r²SCAN+rVV10 single point (62 atoms, 75 k-points, spin-polarised): 1.9 min on 16 vCPUs (AMD EPYC).", "Together these used 55 vCPU-minutes."]}}